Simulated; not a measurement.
{"formula": "CsEuTaS4", "space_group": "P2_1/m", "property": "magnetic ordering temperature, exchange couplings and magnons", "method": {"name": "r²SCAN+U (U = 5.4 eV on Eu) linear response, with a classical Monte Carlo", "program": "The DFT code and UppASD 6.0.2", "known_error": "It gave 0.5 to 2.9 times the measured one, and came within a quarter for none."}, "notes": ["These values belong to the calculated collinear order, which may well not be the real one, and another order would have others.", "The spins are turned slightly, with all the electrons free to relax, and the energy is mapped on E = −Σ J e·e over pairs of unit vectors, so a positive J favours parallel spins.", "The Curie–Weiss temperature is much rougher than an ordering temperature, and can have the wrong sign where couplings compete.", "A coupling's neighbours are the number of such pairs that an atom of its first site has, on average.", "With the same couplings, quantum spins S would have mean-field and Curie–Weiss temperatures (S + 1)/S times as large as these classical ones.", "The model leaves out the spins' dipolar energy, which matters where they order at a few kelvin.", "With a U the couplings and magnons may still be too strong. Classical spins order too low, which can hide that in the temperature.", "The values leave out spin–orbit coupling.", "The remaining notes are on the crystal's structure and ground state.", "r²SCAN can make the volume of a compound of divalent Eu 5% too small.", "r²SCAN puts europium's filled 4f states too high, so the real gap may be much wider than r²SCAN's.", "With spin–orbit coupling a gap in r²SCAN+rVV10 is usually too narrow, so it needn't be nearer the real one than the gap without.", "r²SCAN+rVV10 can choose the wrong magnetic order, or give one to a crystal that really has none."], "caution": "Some of these results are doubtful; see the notes after them.", "values": {"curie_temperature_K": 0.71, "mean_field_temperature_K": 1.4, "curie_weiss_temperature_K": 1.4, "model_keeps_the_order": true, "magnon_bandwidth_meV": 0.18, "spin_wave_stiffness_meV_Å2": 0.27, "exchange_stiffness_pJ_per_m": 0.0, "mean_spins_with_what_they_induce_μB": {"Eu": 7.0}, "chief_couplings": [{"pair": "Eu–Eu", "distance_Å": 4.53, "neighbours": 2, "J_meV": 0.01}, {"pair": "Eu–Eu", "distance_Å": 5.33, "neighbours": 2, "J_meV": 0.02}, {"pair": "Eu–Eu", "distance_Å": 6.81, "neighbours": 2, "J_meV": 0.13}, {"pair": "Eu–Eu", "distance_Å": 6.88, "neighbours": 2, "J_meV": 0.01}]}, "structure": {"cell": {"a": 6.81, "b": 6.882, "c": 9.465, "beta": 108.49}, "sites": [["Cs", "2e", 0.2244, 0.25, 0.4364], ["Eu", "2e", 0.2724, 0.25, 0.9536], ["Ta", "2e", 0.7117, 0.25, 0.8276], ["S", "2e", 0.9115, 0.25, 0.6754], ["S", "2e", 0.9161, 0.25, 0.0679], ["S", "4f", 0.5081, 0.008, 0.2112]], "relaxed_in": "r²SCAN+rVV10", "starting_structure": "a guess, made by putting other elements into another crystal's structure, and relaxing or resizing it with learned potentials"}, "ground_state": {"method": "r²SCAN+rVV10", "program": "dft", "energy_above_hull_meV_per_atom": 21, "magnetic_order": "ferromagnetic", "kind_of_order_is_decided_in_this_method": false}, "notes_on_the_results": {"notes": ["Europium's couplings are weak, so they can be sensitive to the PAW data, to the U, and to the orbitals on which that acts, which here are orthogonalised pseudo-atomic ones.", "In this calculation it is an insulator.", "All of one atom's couplings add up to: Eu +0.35 meV. The model fades them out between 7 and 14 Å, and each sum is of the faded ones, though the chief couplings are given whole.", "In the model this order is stable against every small turn, so no spiral, canting or other order lies lower.", "In one direction its order has next to no stiffness, since its layers or chains are hardly coupled or since couplings cancel, and a lone layer or chain of such spins never quite orders. So the Monte Carlo's figure is only an estimate: the temperature at which the order spreads across the finite sample that was simulated, or across one of its layers. Whether and where the real crystal orders would depend on its anisotropy and on quantum fluctuations, which are left out.", "The magnons are from linear spin-wave theory without anisotropy. Their stiffness is the geometric mean of three principal values that run from 0.04 to 1.9 meV Å².", "The response is on a k-mesh of 54 points, with a smearing of 0.05 eV.", "The remaining notes are on the crystal's structure and ground state.", "The magnetic order is undecided, since the lowest states are too close to rank with confidence."]}, "run_times": {"this_property": ["r²SCAN+U single point (14 atoms, 36 k-points, spin-polarised, light settings): 27 s on 4 vCPUs (Intel Xeon).", "r²SCAN+U single point with exchange couplings (14 atoms, 54 k-points, spin-polarised): 3.9 min on 8 vCPUs (Intel Xeon).", "UppASD, classical Heisenberg Monte Carlo temperature scan with the model's ground state and spin waves (2 spins and 54 couplings per cell, supercells of some thousands of spins): 80 s on 2 vCPUs (AMD EPYC).", "Together these used 36 vCPU-minutes."]}}